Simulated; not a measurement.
{"material": "amorphous B₁O₀.₃₃N₀.₇₈ on Si", "family": "amorphous insulators on silicon, germanium and other cubic channels", "design": {"channel": "Si", "host": "B", "guest": null, "share": 0.2, "nitrogen": 0.7}, "what": "band alignment of amorphous B₁O₀.₃₃N₀.₇₈ and Si(001), as the mean of 10 stacks", "method": "A stack is periodic, with two abrupt interfaces on Si(001), and has no native oxide, interlayer, hydrogen or fixed charge. The insulator has just enough extra anions to take the electrons of the faces' cut bonds. The insulator was melted and quenched between the faces by the learned potential PET-MAD, with every mass set to 25 u, under restraints that keep the channel whole, its back bonds free of anions, the anions apart and the film unpolarised. Then r²SCAN relaxed it for up to about eight steps at one k-point, with the channel's inner planes held, and lined up the two sides by the potentials at their atoms. The insulator's edges are medians over 6 cells of the glass alone, which PET-MAD quenched and r²SCAN relaxed. They are from PBE0 with 1/ε∞ of exact exchange, in one snapshot of PET-MAD's zero-point and 300 K vibrations. The channel's edges are HSE06's at r²SCAN's lattice, with the valence edge raised as spin–orbit coupling raises r²SCAN's. The code is our DFT code, but for the channel's lattice and spin–orbit shift and the glass's ε∞, which are VASP's. The optical permittivity is from r²SCAN in VASP.", "check_against_measurements": {"summary": "This method failed its check, against internal photoemission from one group on 12 channels and photoemission from seven groups on silicon. Between channels, a change in the insulator's conduction edge over the channel's valence edge was 0.68 eV off (root mean square), where 0.5 was allowed and predicting no change gives 0.70. A change of insulator was 0.69 eV off for electrons, against 0.64, and 0.87 for holes, against 0.92. Without silica, both were about twice as far off as predicting no change. Against internal photoemission, the conduction edges of insulators other than silica lay 0.5 eV too low on silicon, on average, and 0.5 eV too high on germanium. Barriers for holes were 0.7 eV too high on average, and Al₂O₃'s and HfO₂'s on silicon 0.9 to 2.3 eV too high. Nine of the alloy channels weren't compared, SiGe among them. The channel's gap, which the barrier for electrons subtracts, is unchecked, as are the density, the permittivity and the bonds.", "properties": {}}, "caveats": ["The potential feels no long-range field, and it sets where the ions near the interface end up, and so the interface's dipole. Melting eight pairs again in r²SCAN moved their mean barriers by up to 0.7 eV, and the standard errors leave that out.", "A stack has a gap if r²SCAN gives it over 0.3 eV at its one k-point. The others are averaged in, and the mean is unsound if they are the majority.", "By our own rule, a cell is partly crystallised if its cations' strongest Bragg peak is over half a perfect crystal's. Glassy ones have 0.15 to 0.4 of it, and some lie between.", "The hybrid's gaps of these glasses can miss those of real films by about 2 eV either way. Silica's is 9.9 eV against a measured 8.9 (Afanas'ev and Stesmans, 2000)."], "percent_of_stacks_with_a_gap": 0.0, "channel_gap_ev": 1.117, "values": {"electron_barrier_ev": null, "hole_barrier_ev": null, "insulator_gap_ev": 6.172, "density_g_cm3": 1.763, "optical_permittivity": 2.884}, "standard_errors_of_sampling": {"electron_barrier_ev": 0.186, "hole_barrier_ev": 0.165, "insulator_gap_ev": 0.302, "density_g_cm3": 0.041, "optical_permittivity": 0.051}, "standard_deviation_between_stacks_ev": 0.269, "with_the_glass_edges_from": {"r2scan": {"electron_barrier_ev": null, "hole_barrier_ev": null}, "hse06": {"electron_barrier_ev": null, "hole_barrier_ev": null}, "dielectric_dependent_pbe0_at_rest": {"electron_barrier_ev": null, "hole_barrier_ev": null}}, "partly_crystallised_but_counted_with_the_rest": {"stacks": "0 of 10", "cells_of_the_glass": "0 of 6"}, "definitions": "The barrier for holes is the channel's valence edge less the insulator's, and that for electrons is the insulator's conduction edge less the channel's. By our own rule, the glass's valence edge passes over one filled level for every 20 anions, which in oxides usually puts it 0.2 to 0.7 eV under the highest, and with nitrogen can put it further. Its conduction edge passes over up to as many empty levels that are spread over fewer than ten atoms.", "notes_on_the_results": {"why_null": "Most of this design's stacks have no gap, so charge can cross their interfaces and pin the line-up. The mean barriers are left null, as are those of each stack with no gap."}, "run_times": ["r²SCAN and HSE06 on the channel's crystal in our DFT code (8 atoms): 26 s on 16 vCPUs (Intel Xeon).", "melt, quench and vibrations of the glass with PET-MAD, 6 runs (150 atoms): 3,141 to 7,347 s each on 4 vCPUs (AMD EPYC).", "r²SCAN relaxation of the glass in our DFT code, 6 runs (150 atoms): 185 to 853 s each on 16 vCPUs (AMD EPYC, Intel Xeon).", "levels of the glass in our DFT code, once with HSE06 and twice with dielectric-dependent PBE0, 6 runs (150 atoms): 237 to 1,122 s each on 16 vCPUs (AMD EPYC, Intel Xeon).", "melt and quench of the insulator on the channel with PET-MAD, 10 runs (271 atoms): 651 to 1,936 s each on 16 vCPUs (AMD EPYC, Intel Xeon).", "r²SCAN relaxation of the stack in our DFT code, 10 runs (271 atoms): 201 to 418 s each on 16 vCPUs (Intel Xeon)."]}